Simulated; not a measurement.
{"formula": "Ba3Mo2O2(PO4)4", "space_group": "P-1", "property": "surface energy and band edges", "of": {"face": "(0 1 0)", "termination": "O, with O at 0.20 Å and Ba2O2 at 0.34 Å beneath it as cut"}, "method": {"name": "r²SCAN+U (U = 2.7 eV on Mo) on a slab, with HSE06 for the band edges that are marked so", "program": "dft", "known_error": "Magnets with a gap are untested, and on ten faces of other crystals ionisation energies were on average 0.8 eV too low in r²SCAN and 0.4 eV off in HSE06, and up to 1.7 and 1.1 too low. No slab in those tests had a U."}, "notes": ["The slab was started in the crystal's magnetic order, and no other was tried at the face.", "The band edges are the crystal's own, and leave out the face's states in the gap.", "The moments are sizes, for each element's outermost atoms, however deep those lie. Each is within a sphere whose radius is about 0.4 of its atom's shortest bond, so a change in that bond at the face changes the value by that alone.", "In the slab's middle, the orbitals that have a U started from the crystal's own filling. Near its faces they went on from a thinner slab's, which had started from that too. The free atoms were slightly shaken. The outer ions' other fillings weren't searched, and one may lie lower.", "The slab is bare and stoichiometric. A learned potential (PET-OMat) chose its cut and starting positions, from which r²SCAN+U relaxed it, with its middle held. A reconstruction may have been missed.", "The remaining notes are on the crystal's structure and ground state.", "The gap in r²SCAN+U may be too narrow, but a U on Mo or W can also open a gap in a crystal that is really a metal.", "r²SCAN+U can choose the wrong magnetic order, or give one to a crystal that really has none.", "A U can give moments to a compound with one d electron that really has none, as it does the metal SrVO₃, and VO₂, whose ions really pair."], "caution": "Some of these results are doubtful; see the notes after them.", "values": {"surface_energy_J_per_m2": 0.48, "ionisation_energy_eV": 5.46, "electron_affinity_eV": 3.21, "ionisation_energy_hse06_eV": 5.64, "electron_affinity_hse06_eV": 2.82, "gap_at_face_eV": 2.02, "filled_surface_states_above_valence_top_eV": 0.24, "tensile_surface_stress_averaged_over_directions_N_per_m": -0.1, "outer_atoms_move_out_from_slab_middle_A": {"O": -0.06}, "moment_within_spheres_of_topmost_atoms_μB": {"Mo": 0.44}, "their_moment_within_spheres_in_the_crystal_μB": {"Mo": 0.44}}, "structure": {"cell": {"a": 4.841, "b": 9.247, "c": 17.949, "alpha": 88.02, "beta": 88.24, "gamma": 78.39}, "sites": [["Ba", "2i", 0.0387, 0.41, 0.3471], ["Ba", "2i", 0.2781, 0.9959, 0.7491], ["Ba", "2i", 0.403, 0.5951, 0.1455], ["Mo", "2i", 0.1947, 0.2351, 0.5525], ["Mo", "2i", 0.3304, 0.7731, 0.9482], ["P", "2i", 0.1305, 0.2635, 0.178], ["P", "2i", 0.1976, 0.1539, 0.9307], ["P", "2i", 0.2595, 0.8595, 0.5651], ["P", "2i", 0.3672, 0.7119, 0.3207], ["O", "2i", -0.006, 0.7995, 0.5426], ["O", "2i", 0.0069, 0.8244, 0.877], ["O", "2i", 0.0193, 0.5768, 0.8125], ["O", "2i", 0.112, 0.8423, 0.0425], ["O", "2i", 0.158, 0.0184, 0.5911], ["O", "2i", 0.1574, 0.176, 0.2522], ["O", "2i", 0.1719, 0.6981, 0.3892], ["O", "2i", 0.192, 0.2334, 0.855], ["O", "2i", 0.2287, 0.412, 0.5342], ["O", "2i", 0.2318, 0.8146, 0.2584], ["O", "2i", 0.2955, 0.5951, 0.963], ["O", "2i", 0.3334, 0.2388, 0.9874], ["O", "2i", 0.3536, 0.9937, 0.9243], ["O", "2i", 0.3763, 0.2252, 0.6537], ["O", "2i", 0.3968, 0.7611, 0.6285], ["O", "2i", 0.438, 0.2664, 0.1481], ["O", "2i", 0.4438, 0.8616, 0.4942], ["O", "2i", 0.4729, 0.5545, 0.2935]], "relaxed_in": "r²SCAN+U (U = 2.7 eV on Mo)", "starting_structure": "a calculated one from the Materials Project", "slab": {"atoms": 162, "thickness_A": 27.2, "surface_cell": {"a": 4.84, "b": 17.95, "gamma": 91.8}}}, "ground_state": {"method": "r²SCAN+U", "program": "dft", "energy_above_hull_meV_per_atom": 0, "magnetic_order": "ferromagnetic", "kind_of_order_is_decided_in_this_method": false}, "notes_on_the_results": {"notes": ["In HSE06 the crystal and the slab may have their open shells in different states, so its band edges are less sure.", "The cut breaks 18.4 Ba–O (2.84 to 3.03 Å) bonds per nm², besides 1.2 Ba–O (3.56 Å) contacts, for the two new faces together.", "The remaining notes are on the crystal's structure and ground state.", "The magnetic order is undecided, since the lowest states are too close to rank with confidence."]}, "run_times": {"this_property": ["The learned potential PET-OMat, first guess at the structure, which DFT may not use (54 atoms): 19 s on 4 vCPUs (AMD EPYC).", "The learned potential PET-OMat, screening and relaxations of candidate slabs, 5 runs: from 6 s (at most 96 atoms) to 36 min (at most 200 atoms, 13 faces) on 16 vCPUs (AMD EPYC), summing to 48 min.", "r²SCAN+U relaxation in a fixed cell, 9 runs (spin-polarised): from 94 s (54 atoms, 20 k-points, 8 steps) to 7.9 min (162 atoms, 4 k-points, cell with vacuum, 8 steps) on 16 vCPUs (AMD EPYC), summing to 38 min.", "r²SCAN+U single point, 11 runs (spin-polarised): from 25 s (54 atoms, 20 k-points) to 6.7 min (162 atoms, 10 k-points, cell with vacuum) on 16 vCPUs (AMD EPYC), summing to 25 min.", "r²SCAN+U single point with band energies, 4 runs (spin-polarised): from 32 s (54 atoms, 15 k-points, bands at 1 k-point) to 17 min (162 atoms, 10 k-points, bands at 22 k-points, cell with vacuum) on 16 vCPUs (AMD EPYC), summing to 36 min.", "HSE06 single point with band energies (54 atoms, 15 k-points, bands at 3 k-points, spin-polarised): 2.0 min on 32 vCPUs (AMD EPYC).", "HSE06 single point, 2 runs (108 atoms, 3 k-points, spin-polarised, cell with vacuum): 67 to 78 min each on 32 vCPUs (AMD EPYC).", "Together these used 117 vCPU-hours.", "These runs were for 3 cuts of its faces together."]}}